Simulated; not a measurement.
{"film": "amorphous In–Ga oxide (In:Ga = 3:1)", "defect": "one H in an oxygen vacancy", "series": "Single H atoms in oxygen vacancies in amorphous In–Ga oxide (In:Ga = 3:1), from site to site", "method": "Plane-wave PAW DFT in our DFT code, at the one k-point (¼, ¼, ¼) and at the film's own fixed lattice. r²SCAN found the structures, with the middle of a smooth cutoff at 330 eV in the searches and then at 540 eV. HSE06, DD-PBE0 and HISS are single points at those structures, at 510 eV. DD-PBE0 has 1/ε∞ = 0.255 of exact exchange, by the film's calculated ε∞, and HISS is a double range-separated hybrid. An even number of electrons was relaxed without spin, and then tested for a lower magnetic state in r²SCAN, but in the hybrids only at saddles with a narrow gap. \"HSE06, relaxed\" is no single point, but has each structure converged again in HSE06. At each charge DFT relaxed starting structures about the site, and for a full shell that stayed there a learned potential proposed more. The lowest form at the site was taken, which needn't be the lowest in the cell. Where hops were searched, it then settled, step by step, into any lower minimum that it reaches with its electrons kept, either over less than 0.2 eV or, if that minimum is no hop away, by a way no higher than its lowest hop. Values are for the settled form unless they say otherwise. Only forms with the H on metal were searched, and a hydroxyl beside trapped electrons may lie lower. Further electrons count as the defect's if a metal within 4.2 Å of the H has a good share of them, so their trap may be a new bond beside it. Some starts at −1 moved metals or an O by 1 to 3 Å to make room for one, and how fast such a form arises is unknown. The learned potential followed up only the first round of those starts, and only where that gave a new or lower form. A formation energy has the Fermi level at the conduction edge, counts O from ½O₂ and H from ½H₂ at rest, and has Kumagai and Oba's correction for a charge's images. A level (q/q′) is the Fermi level at which those charges tie. Levels are counted from the same method's conduction edge in the perfect cell, with its atoms at rest, so a negative one is in the gap and a positive one in the band. That edge is at Γ, from a 2×2×2 mesh. Electrons that spread over more than a quarter of the atoms are the band's, and give no value. Atoms' shares and charges, lengths and harmonic wavenumbers are r²SCAN's. A free energy adds the ideal gas and three modes for each atom that comes or goes, and no other change in the film's vibrations or edges. To see whether the glass itself had relaxed, each full shell's form was undone, with any missing O put back in the best of up to 25 holes. A form one hop away wasn't, and may include such a gain. It's the end of one of the lowest few hops, and others may end lower. In, Ga and Zn count as bonded to O within 2.65, 2.35 and 2.5 Å, and to H within 2.45, 2.2 and 2.25. A bond to O is broken or made if it passes that by 0.15 Å on both sides. Coordinates are in Å from the O, the vacant site, the H or the middle of two H.", "film's_making": "The film is modelled by 8 cubic, periodic and stoichiometric cells of 180 atoms, with no surface and no hydrogen of their own. A learned potential cooled each from a melt, at 10 K/ps from 1,900 to 700 K, at no pressure. r²SCAN relaxed the cells to zero pressure, though a cube keeps a shear stress of about 1 GPa, and aged them: it put a vacancy (neutral, and +2) or a proton at each O, or a hydride beside each metal atom, relaxed, undid that and relaxed again, and kept any form that was over 0.04 eV lower with no O–O or metal–metal bond. A wider search can still find lower ones. A sputtered or ALD film isn't made so, and its structure may differ.", "known_errors": "At 34 sites r²SCAN's search was repeated with twice the effort and another seed. Of their 60 forms, 49 kept their energy within 0.05 eV. Seven came out lower, by up to 0.4 eV (about 30% of r²SCAN's gap), and four higher, by up to 0.75. Forms in five compositions were relaxed again in cells eight times as large, in r²SCAN at the lower cutoff and with no new search. Some bare vacancies then gave their electrons to the band, and fell by 0.4 to 1.5 eV (30% of r²SCAN's gap or more), so the small cell can hold forms that a film wouldn't. They were all three neutral ones whose filled level lay within 0.3 eV of the conduction edge, three of 13 from there to 0.7, and seven of nine at +1 within 0.6, but none of 13 deeper forms. With electrons kept at the defect, 39 levels moved by 0.05 eV (root mean square; 4% of that gap), and 81 formation energies by 0.06, but 20 others, in which more than five atoms move over 0.5 Å, by 0.18 (15%). At the same structures, 16 r²SCAN levels differed in VASP by 0.04 eV, and 40 formation energies by 0.07 (root mean squares; 3 and 5% of the gap). From each method's conduction edge, 29 levels lay on average 0.57 eV higher in r²SCAN than in the RPA with G₀W₀'s edge, and 0.40 higher in HSE06 (19 and 14% of G₀W₀'s gap). DD-PBE0's and HISS's differed from the RPA's by 2 and 5% of it (root mean squares), though their gaps are 17% wider. Those tests were made before starts that rearrange the film were added at −1. With about twice the starts, that form's energy then stayed within 0.05 eV at 11 of 16 sites, fell at two, by up to 0.7 eV (about half of r²SCAN's gap), and rose at three, by up to 0.5. In cells eight times as large, 20 forms with two electrons trapped beside one H were relaxed again too. Five of the nine whose filled level lay over r²SCAN's conduction edge or within 0.3 eV of it gave them to the band, but none of 11 deeper ones. With their electrons kept, their levels moved by 0.05 eV (root mean square; 3% of r²SCAN's gap). ", "lab_check": "We found no measured thermodynamic level or formation energy of this defect in an amorphous film, so those and their trends with composition are unchecked. In crystalline ZnO, r²SCAN makes H on an O site a shallow donor, as is observed. Five of hydrogen's harmonic wavenumbers in crystalline ZnO and In₂O₃ were 5.3% from measured ones in r²SCAN (root mean square, with the stretches' anharmonicity taken out), which just misses our bar of 5%. This defect's two were 8% low and 5% high. HSE06's gap of amorphous InGaZnO₄ is 21% under measured ones, and DD-PBE0's and HISS's are 8 to 9% over.", "cell": {"atoms": "In54 Ga18 O108", "side_Å": 13.35, "film's_density_g/cm³": 6.51}, "site": "cell 3, site 142 (InGa2), an O that was chosen at random, apart from its cell's others", "that_O_in_the_perfect_film": {"its_metals_(and_how_many_O_each_has)": "Ga at 1.84 Å (4 O), Ga at 1.88 Å (4 O), In at 2.18 Å (6 O)", "Bader_charge_e": -1.31, "electron's_potential_energy_over_the_mean_at_O_eV": -0.38, "atoms_within_3.5_Å_xyz": "O 0.00 0.00 0.00; Ga -0.38 0.97 1.52; Ga 1.72 0.69 -0.30; In -1.66 0.33 -1.38; O 1.35 1.29 2.02; O -0.15 1.56 -2.37; O -1.41 -0.05 2.62; O -0.79 -1.41 -2.51; O 1.65 2.49 -0.53; O -2.85 -1.04 -0.31; O 2.28 0.08 -2.10; In -2.15 -1.81 1.44; O 3.16 -0.31 0.35; Ga -0.12 -2.88 -1.51; O -0.93 2.71 1.60; O -2.83 1.80 -0.37; O -1.25 -3.23 -0.15; In 0.71 -0.21 -3.40; O 1.61 -2.92 -1.04"}, "cell's_gap_eV": {"r²SCAN": 1.28, "HSE06": 2.26, "DD-PBE0": 3.0, "HISS": 3.2, "HSE06, relaxed": 2.31}, "calculated_static_permittivity_in_the_correction": 15.0, "charges": [{"charge": "+1", "starting_structures": "26", "hydrogen_is": "H on metal", "hydrogen": [{"nearest_O_Å": 2.554, "its_metals": "Ga at 1.61 Å (3 O), In at 2.06 Å (5 O)", "Bader_charge_e": -0.47}], "from_the_chosen_site_Å": 0.38, "film's_change": {"furthest_move": "O by 0.50 Å", "bonds_broken": "1 In–O"}, "atoms_within_3.5_Å_xyz": "H 0.00 0.00 0.00; Ga -0.09 0.79 1.40; In -1.45 0.18 -1.46; Ga 2.34 0.64 -0.08; O 1.71 0.72 1.76; O 0.14 1.40 -2.30; O -2.48 -1.20 -0.29; O -1.06 -0.19 2.60; O -0.44 -1.54 -2.45; O -2.51 1.65 -0.38; O -0.51 2.55 1.58; O 2.48 -0.14 -1.82; In -1.87 -1.98 1.49; O 1.97 2.36 -0.47; Ga 0.23 -3.05 -1.51", "H's_wavenumbers_cm⁻¹": [1761, 881, 633], "formation_energy_eV": {"r²SCAN": 3.57, "HSE06": 3.57, "DD-PBE0": 3.9, "HISS": 4.2, "HSE06, relaxed": 3.59}, "of_which_the_images'_correction_in_r²SCAN_eV": 0.1, "a_lower_form_one_hop_away": {"hop": "from H on metal to a hydroxyl", "barrier_in_r²SCAN_eV": 1.35, "formation_energy_eV": {"r²SCAN": 3.18, "HSE06": 3.19, "DD-PBE0": 3.53, "HISS": 4.0, "HSE06, relaxed": 3.24}}, "to_add_for_a_free_energy_eV": {"for its O, against 0.2 bar of O₂": {"100 °C": -0.4}, "for its H, against 0.05 bar of H₂": {"100 °C": 0.32}, "note": "Those two gases can't be in equilibrium together. In H₂, water sets a far lower potential for O, which wasn't calculated."}}, {"charge": "0", "starting_structures": "9, of which 8 gave electrons to the conduction band", "hydrogen_is": "H on metal", "hydrogen": [{"nearest_O_Å": 2.261, "its_metals": "Ga at 1.54 Å (3 O)", "Bader_charge_e": -0.39}], "trapped_electrons": {"of_the_highest_filled_level": "Ga with 3 O has 25% (and gains 0.52 e), In with 5 O has 7% (and gains 0.17 e), In with 4 O has 5% (and gains 0.15 e)", "closest_of_those_metals": "Ga–In at 3.00 Å, against 3.29 in the perfect film"}, "from_the_chosen_site_Å": 1.1, "film's_change": {"furthest_move": "O by 1.92 Å", "move_over_0.5_Å": "2 O and 1 Ga", "bonds_broken": "3 In–O and 1 Ga–O", "bonds_made": "2 In–O"}, "trapped_electrons'_Kohn–Sham_level_eV": {"r²SCAN": -0.61, "HSE06": -1.17, "DD-PBE0": -1.87, "HISS": -1.81, "HSE06, relaxed": -1.12}, "formation_energy_eV": {"r²SCAN": 5.78, "HSE06": 5.75, "DD-PBE0": 5.76, "HISS": 6.19, "HSE06, relaxed": 5.73}}, {"charge": "−1", "starting_structures": "69, of which 42 gave electrons to the conduction band, 1 went to another place or bonding and 1 trapped their charge elsewhere in the film", "hydrogen_is": "H on metal", "hydrogen": [{"nearest_O_Å": 2.524, "its_metals": "Ga at 1.55 Å (3 O)", "Bader_charge_e": -0.44}], "trapped_electrons": {"of_the_highest_filled_level": "Ga with 3 O has 25% (and gains 0.79 e), In with 5 O has 10% (and gains 0.30 e)", "closest_of_those_metals": "Ga–In at 2.69 Å, against 3.24 in the perfect film"}, "from_the_chosen_site_Å": 1.21, "film's_change": {"furthest_move": "Ga by 0.37 Å"}, "atoms_within_3.5_Å_xyz": "H 0.00 0.00 0.00; Ga 0.82 1.26 0.37; O 0.67 -2.34 -0.67; O 1.51 0.66 -1.94; O 2.50 0.46 0.68; In 2.30 -1.05 -0.98; Ga -1.07 -2.27 -1.11; Ga -1.61 1.56 1.64; O -1.73 -0.78 -2.05; O 0.22 1.71 2.22; In -2.58 1.03 -0.81; In -0.22 0.36 -2.97; O -1.08 2.14 -1.94; O 0.74 3.01 -0.16; O -2.23 -2.61 0.23", "H's_wavenumbers_cm⁻¹": [1919, 810, 644], "trapped_electrons'_Kohn–Sham_level_eV": {"r²SCAN": 0.2, "HSE06": -0.27, "DD-PBE0": -0.95, "HISS": -0.74, "HSE06, relaxed": -0.38}, "formation_energy_eV": {"r²SCAN": 5.35, "HSE06": 5.09, "DD-PBE0": 4.79, "HISS": 5.16, "HSE06, relaxed": 5.04}, "of_which_the_images'_correction_in_r²SCAN_eV": 0.09, "to_add_for_a_free_energy_eV": {"for its O, against 0.2 bar of O₂": {"100 °C": -0.4}, "for its H, against 0.05 bar of H₂": {"100 °C": 0.32}, "note": "Those two gases can't be in equilibrium together. In H₂, water sets a far lower potential for O, which wasn't calculated."}}], "level_(+1/−1)_from_the_conduction_edge_eV": {"r²SCAN": 0.89, "HSE06": 0.76, "DD-PBE0": 0.44, "HISS": 0.48, "HSE06, relaxed": 0.72}, "that_level_with_the_lower_forms_one_hop_away_eV": {"r²SCAN": 1.09, "HSE06": 0.95, "DD-PBE0": 0.63, "HISS": 0.58, "HSE06, relaxed": 0.9}, "stable_charge_at_the_conduction_edge,_before_any_hop": {"r²SCAN": "+1", "HSE06": "+1", "DD-PBE0": "+1", "HISS": "+1", "HSE06, relaxed": "+1"}, "those_methods_agree_on_it": true, "formation_energy_of_this_site's_vacancy_with_no_H,_before_any_settling_elsewhere,_by_charge_eV": {"+2": {"r²SCAN": 3.66, "HSE06": 3.76, "DD-PBE0": 4.42, "HISS": 4.85, "HSE06, relaxed": 3.8}, "0": {"r²SCAN": 4.08, "HSE06": 3.99, "DD-PBE0": 4.02, "HISS": 4.51, "HSE06, relaxed": 3.99}}, "energy_of_filling_it_from_H₂,_for_each_H,_with_electrons_at_the_conduction_edge_eV": {"from charge 0 to +1": {"r²SCAN": -0.51, "HSE06": -0.42, "DD-PBE0": -0.11, "HISS": -0.31, "HSE06, relaxed": -0.39}, "from charge +2 to +1": {"r²SCAN": -0.09, "HSE06": -0.19, "DD-PBE0": -0.52, "HISS": -0.65, "HSE06, relaxed": -0.21}}, "notes": ["At charge −1, in r²SCAN and HSE06, the highest filled level lies over the conduction edge or within 0.3 eV of it, so in a larger cell the band may take its electrons."], "note_on_the_runs": "A run of rough relaxations has up to four, with the time of all and the steps of the longest.", "run_times": ["rough r²SCAN relaxations of a search, in our DFT code, 12 runs (180 atoms): 38 to 347 s each on 8 vCPUs (AMD EPYC).", "relaxations with a learned potential, and not DFT, 2 runs (180 atoms): 8 to 9 s each on one shared H100.", "rough r²SCAN relaxations of a search, in our DFT code, 27 runs (180 atoms): 95 to 2,077 s each on 4 vCPUs (AMD EPYC, Intel Xeon).", "r²SCAN relaxation and single point, in our DFT code, 4 runs (180 atoms): 183 to 1,057 s each on 8 vCPUs (AMD EPYC, Intel Xeon).", "single points in HSE06, DD-PBE0, HISS, with the search for lower states, in our DFT code, 2 runs (180 atoms): 679 to 824 s each on 16 vCPUs (AMD EPYC).", "HSE06 relaxation and single point, in our DFT code, 2 runs (180 atoms): 433 to 1,041 s each on 16 vCPUs (AMD EPYC).", "r²SCAN force constants by finite differences, in our DFT code, 3 runs (180 atoms): 200 to 437 s each on 8 vCPUs (AMD EPYC, Intel Xeon).", "single points in HSE06, DD-PBE0, HISS, with the search for lower states, in our DFT code, 2 runs (180 atoms): 45 to 147 s each on one H100.", "HSE06 relaxation and single point, in our DFT code, 2 runs (180 atoms): 31 to 62 s each on one H100.", "the molecule O₂ in each method, in our DFT code (2 atoms): 43 s on one H200.", "the molecule H₂ in each method, in our DFT code (2 atoms): 44 s on one H200.", "single points in r²SCAN, HSE06, DD-PBE0, HISS, with the search for lower states, in our DFT code (180 atoms): 4,662 s on 32 vCPUs (Intel Xeon).", "single points in HSE06, with the search for lower states, in our DFT code (180 atoms): 46 s on one H100."]}